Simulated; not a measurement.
{"film": "amorphous In–Ga–Zn oxide (In:Ga:Zn = 1:1:4)", "defect": "one added H", "method": "Plane-wave PAW DFT in VASP 6.6.1, with the potentials In_d, Ga_d_GW, Zn, O and H, at 450 eV, in a periodic amorphous cell of about 72 metal atoms, made self-consistent at the one k-point (¼, ¼, ¼). Each run begins with a rough one in PBEsol, which in a charged cell gives a BRMIX warning, as it starts from neutral atoms. Every run is a single point at a structure that r²SCAN relaxed in our DFT code, in a cell that a learned potential had quenched. A defect's structure is a minimum from a search about one site. It needn't be the lowest there, nor its charge the stable one. The cell has one defect for about 100 O, and a uniform background cancels any charge. Its O are matched to the perfect film's by the least movement, which also names any vacant site, and a distance from the defect is from the nearest of that site and its H. r²SCAN and LAK are meta-GGAs, and HSE06 is a screened hybrid. A quadrupole coupling, as NMR sees it, is C_Q = eQV_zz/h, where V_zz is the largest principal value in size of the electric field gradient at the nucleus, with the atoms at rest and no spin. η is that tensor's asymmetry, from 0 to 1, and near 1 the sign of C_Q means little. Q is 2.85783 for ²H, −25.58 for ¹⁷O, 772 for ¹¹⁵In, 107 for ⁷¹Ga and 122 for ⁶⁷Zn, in mb (Pyykkö, Mol. Phys. 116, 1328, 2018), the last good to 8%. The cores are frozen, so their polarisation is left out. The atoms described are any H, any hydroxyl's O, the nearest metal to any H on metal and, where electrons are trapped, the nearby metal or pair of metals whose spheres gain most s electrons in r²SCAN. Beside an H, those must also match the metals that hold the electrons in our DFT code. If that leaves no O or no metal, the most changed one is added, which is that within 4 Å whose 1s level the defect moves most, up or down. In, Ga and Zn count as bonded to O within 2.65, 2.35 and 2.5 Å, and to H within 2.45, 2.2 and 2.25, and H to O within 1.3.", "film's_making": "The film is modelled by 6 cubic, periodic and stoichiometric cells of 156 atoms, with no surface and no hydrogen of their own. A learned potential cooled each from a melt, at 10 K/ps from 1,900 to 700 K, at no pressure. 2 more of this film's cells were dropped for beginning to crystallise. r²SCAN relaxed the cells to zero pressure, though a cube keeps a shear stress of about 1 GPa, and aged them: it put a vacancy (neutral, and +2) or a proton at each O, or a hydride beside each metal atom, relaxed, undid that and relaxed again, and kept any form that was over 0.04 eV lower with no O–O or metal–metal bond. A wider search can still find lower ones. A sputtered or ALD film isn't made so, and its structure may differ.", "known_errors": "Against PySCF's r²SCAN with all electrons in 11 small molecules, the gradients at In, Ga and Zn were on average 10 to 12% too small with the usual potentials, and 2 to 4% with semicore ones, which free the next s and p shells. With either they were about 4% too small at O, and 3% too large at H. In four cells of amorphous InGaZnO₄, semicore potentials raised In's by 10%, Ga's by 9% and Zn's by 4%. No value here is corrected for that. In five defects' cells with the usual potentials, a cutoff of 600 eV or four k-points moved an element's in r²SCAN by under 1% on average. No larger cell was tried, and no second code has repeated a film.", "lab_check": "Against seven measured couplings of Zn, Ga and O in crystalline oxides and hydroxides, r²SCAN's median miss was 20%, which misses our bar of 15%, LAK's 20% and HSE06's 18%. r²SCAN's were 20 to 26% too small at three Ga, 43% at the one Zn, and up to 17% too large at three O. With semicore potentials, which we tried afterwards, its median miss was 18%. We found none at In or H, or in a film.", "series": "Quadrupole couplings: added H atoms in amorphous In–Ga–Zn oxide (In:Ga:Zn = 1:1:4)", "cell": {"name": "cell 2, site 119", "atoms_with_no_defect": "In12 Ga12 Zn48 O84", "side_Å": 12.43, "film's_density_g/cm³": 5.7}, "charge": "−1", "hydrogen_is": "H on metal", "atoms_within_4_Å_of_the_defect_or_described_below,_by_their_numbers_in_this_cell,_xyz_in_Å": "H 156: 0.00 0.00 0.00; In 0: -1.63 -0.74 -0.17; In 7: 1.74 0.67 0.85; O 103: 2.25 -0.07 -1.15; O 119: -2.25 0.22 1.71; O 111: 0.17 2.28 1.75; O 102: 0.00 -2.73 -1.03; O 113: 1.05 -0.03 2.73; O 124: -1.69 -0.56 -2.36; Zn 44: 1.54 1.55 -2.07; Zn 68: 1.78 -1.97 -1.46; O 94: -1.33 -2.36 1.48; O 84: 1.91 2.47 -0.30; Zn 69: -0.91 -0.87 2.90; O 137: -2.52 2.37 -0.20; O 134: -0.23 2.08 -2.81; Ga 14: -0.18 -3.52 0.62; In 2: -1.94 2.33 1.95; Zn 67: -1.35 3.03 -1.53; O 126: -3.73 -1.07 -0.39; Zn 55: 0.86 3.75 0.74", "about_this_form": ["This form came from a search for H on metal, which usually isn't the lowest at this charge: in r²SCAN a hydroxyl beside a metal–metal bond is often lower.", "The film doesn't go back once this defect is undone, so its changes include a lasting rearrangement."], "nuclei": [{"nucleus": "²H of atom 156", "is": "an H on metal", "neighbours_(and_how_many_O_each_metal_has)": "In at 1.80 Å (4 O), In at 2.05 Å (5 O); nearest O at 2.53 and 2.84 Å", "C_Q_MHz": {"r²SCAN": 0.071, "LAK": 0.074, "HSE06": 0.073}, "η": {"r²SCAN": 0.05, "LAK": 0.05, "HSE06": 0.06}}, {"nucleus": "¹⁷O of atom 103", "is": "the most changed O within 4 Å", "neighbours_(and_how_many_O_each_metal_has)": "Zn at 1.98 Å (4 O), Zn at 1.99 Å (4 O), In at 2.19 Å (5 O), In at 2.40 Å (6 O)", "from_the_defect_Å": 2.53, "in_the_perfect_film": "Zn at 2.03 Å (4 O), Zn at 2.03 Å (4 O), In at 2.10 Å (5 O), In at 2.18 Å (6 O)", "moved_from_there_Å": 1.87, "in_the_perfect_film_in_r²SCAN": {"C_Q_MHz": -2.14, "η": 0.52}, "C_Q_MHz": {"r²SCAN": 2.69, "LAK": 2.45, "HSE06": 2.85}, "η": {"r²SCAN": 0.82, "LAK": 0.93, "HSE06": 0.81}}, {"nucleus": "¹¹⁵In of atom 0", "is": "the nearest metal to an H on metal", "neighbours": "O at 2.13, 2.19, 2.21 and 2.33 Å; H at 1.80 Å; nearest metal Zn at 3.07 Å", "from_the_defect_Å": 1.8, "in_the_perfect_film": "O at 2.18, 2.18, 2.18, 2.19, 2.37 and 2.38 Å; nearest metal Zn at 3.08 Å", "moved_from_there_Å": 0.21, "in_the_perfect_film_in_r²SCAN": {"C_Q_MHz": 235, "η": 0.25}, "C_Q_MHz": {"r²SCAN": 370, "LAK": 366, "HSE06": 389}, "η": {"r²SCAN": 0.75, "LAK": 0.76, "HSE06": 0.73}}], "other_atoms_within_4_Å": {"columns": "the atom (and its neighbours), its distance from the defect in Å, C_Q in MHz in the perfect film in r²SCAN, the same here in r²SCAN, LAK and HSE06, and η here in r²SCAN", "rows": ["In 7 (5 O and 1 H, was 5 O) 2.05 -222 -245 -244 -262 0.18", "O 119 (In2Zn2) 2.84 2.11 2.15 2.03 2.24 0.53", "O 111 (In3Zn) 2.88 2.46 2.33 2.20 2.46 0.31", "O 102 (GaZn2, was InGaZn2) 2.91 1.67 3.48 3.27 3.57 0.30", "O 113 (In3Zn) 2.93 -2.47 -2.96 -2.81 -3.10 0.56", "O 124 (InGaZn) 2.95 5.18 5.08 4.71 5.31 0.46", "Zn 44 (4 O) 3.01 20.0 21.1 21.7 21.6 0.59", "Zn 68 (4 O) 3.04 24.6 -9.4 -9.6 -10.0 0.39", "O 94 (InGaZn2) 3.09 3.12 3.07 2.86 3.24 0.16", "O 84 (InZn3) 3.14 2.24 1.82 1.70 1.96 0.41", "Zn 69 (5 O) 3.16 -6.4 -13.0 -13.4 -13.2 0.70", "O 137 (InGaZn) 3.46 5.28 4.87 4.54 5.08 0.64", "O 134 (Zn4) 3.50 1.73 0.89 0.86 0.90 0.24", "Ga 14 (4 O) 3.58 -11.4 -11.2 -11.2 -11.7 0.60", "In 2 (6 O) 3.61 256 263 263 277 0.16", "Zn 67 (4 O) 3.65 -23.3 -23.6 -23.9 -24.8 0.85", "O 126 (InZn3) 3.90 2.75 2.52 2.35 2.62 0.64", "Zn 55 (4 O) 3.92 26.2 25.1 25.4 25.6 0.51"]}, "run_times": ["r²SCAN ground state, with core levels and field gradients, in VASP, 2 runs (156 to 157 atoms): 478 to 633 s each on 16 vCPUs (AMD EPYC).", "LAK ground state, with core levels and field gradients, in VASP (157 atoms): 655 s on 16 vCPUs (AMD EPYC).", "HSE06 ground state, with core levels and field gradients, in VASP (157 atoms): 2,200 s on 16 vCPUs (Intel Xeon)."]}